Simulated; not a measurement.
{"formula": "K4PbPu3O12", "space_group": "R-3", "property": "electric field gradients and quadrupole couplings", "method": {"name": "r²SCAN+U (U = 1 eV on Pu)", "program": "dft", "known_error": "In our tests on 74 crystals, none a known magnet or with a U, 83 quadrupole couplings lay typically 10% from the measured ones, but small ones can be far off, and in four salts with nearly degenerate d orbitals Fe's Mössbauer splittings were mostly 1.6 to 3 times too large."}, "notes": ["The gradients are for atoms at rest. Vzz is the tensor's principal value of largest size. A coupling is the size of eQVzz/h, for the isotope's tabulated quadrupole moment Q (Stone, IAEA, INDC(NDS)-0833, 2021). A site's number counts its element's sites in the structure's order.", "Spin–orbit coupling is left out, which can move the gradients at and beside Pb and Pu. In our tests it moved some heavy elements' by next to nothing, and Bi's in Bi₂Se₃ by over half.", "We haven't compared a gradient at Pb with measurement, so the known error doesn't cover it.", "The remaining notes are on the crystal's structure and ground state.", "With spin–orbit coupling a gap in r²SCAN+U is usually too narrow, so it needn't be nearer the real one than the gap without.", "r²SCAN+U can choose the wrong magnetic order, or give one to a crystal that really has none."], "caution": "The crystal's structure or ground state is in some doubt; see the notes after the results.", "values": {"sites": {"K1": {"Vzz_1e21_V_per_m2": 1.05, "asymmetry": 0.01, "Vzz_axis": "along c", "isotope": "39K", "quadrupole_coupling_size_MHz": 1.54, "highest_NQR_line_MHz": 0.768}, "K2": {"Vzz_1e21_V_per_m2": 1.97, "asymmetry": 0.55, "Vzz_axis": "at 88° to its shortest bond (to O)", "isotope": "39K", "quadrupole_coupling_size_MHz": 2.87, "highest_NQR_line_MHz": 1.5}, "Pb": {"Vzz_1e21_V_per_m2": 0.8, "asymmetry": 0.79}, "Pu": {"Vzz_1e21_V_per_m2": null}, "O1": {"Vzz_1e21_V_per_m2": 4.91, "asymmetry": 0.51, "isotope": "17O", "quadrupole_coupling_size_MHz": 3.04, "highest_NQR_line_MHz": 0.872}, "O2": {"Vzz_1e21_V_per_m2": 6.43, "asymmetry": 0.29, "isotope": "17O", "quadrupole_coupling_size_MHz": 3.98, "highest_NQR_line_MHz": 1.17}}}, "structure": {"cell": {"a": 12.202, "c": 7.455}, "sites": [["K", "3a", 0, 0, 0], ["K", "9e", 0.5, 0, 0], ["Pb", "3b", 0, 0, 0.5], ["Pu", "9d", 0.5, 0, 0.5], ["O", "18f", 0.0163, 0.2583, 0.0158], ["O", "18f", 0.0762, 0.1849, 0.6901]], "relaxed_in": "r²SCAN+U (U = 1 eV on Pu)", "starting_structure": "a calculated one from the Alexandria database"}, "ground_state": {"method": "r²SCAN+U", "program": "dft", "energy_above_hull_meV_per_atom": 39, "magnetic_order": "antiferromagnetic"}, "notes_on_the_results": {"notes": ["In 10²¹ V/m², Vzz comes out as +45.7 (asymmetry 0.47) at Pu. That isn't given as a value, since the f shell may be partly filled, and this calculation can't be relied on for which of its orbitals are filled.", "The gradients are those of the magnetic state, whose order, uneven filling of the orbitals or slight distortion can give a site a gradient or an asymmetry that the structure's symmetry forbids. Where it makes a site's atoms differ, the largest is given. Vzz runs from +4.63 to +4.91 at O1. An NQR line leaves out the hyperfine field of that order, which would split it.", "The remaining notes are on the crystal's structure and ground state.", "The crystal's relaxation began in space group Im-3m with 20 atoms in the primitive cell, and didn't keep that symmetry.", "The ground state's moments on plutonium are the spins alone, without the orbital moments that spin–orbit coupling brings. The real moments on plutonium, and their order, may be quite different, or they may vanish.", "The electrons with a U may settle in several states, and this is the lowest that a search found in this cell. An order of f orbitals can distort a crystal far more here than it really does.", "The ground state's band edges weren't searched for again with spin–orbit coupling, so its gap with that may be too wide."]}, "run_times": {"this_property": ["r²SCAN+U single point with electric field gradients (40 atoms, 80 k-points, spin-polarised): 8.0 min on 16 vCPUs (Intel Xeon)."]}}